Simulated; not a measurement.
{"formula": "SrAuSi3", "space_group": "I4mm", "property": "surface energy and work function", "of": {"face": "(1 0 1)", "terminations": ["half a plane of Sr, with Si at 0.98 Å beneath it as cut", "half a plane of Sr, with Si at 1.04 Å beneath it as cut"]}, "method": {"name": "r²SCAN on a slab", "program": "dft", "known_error": "In our r²SCAN tests, work functions were 0.2 eV too low on average and up to 0.7 (37 faces of 16 crystals), and five elements' mean surface energies within 21% of measurement; compounds' are untested."}, "notes": ["The surface stress is rough: in our test on one face of a metal, it went from 0.8 to 1.9 N/m with the mesh and the thickness.", "The cut leaves half of one plane on each side, and a face that ends in a whole plane can have very different values.", "The cut breaks 25.0 Sr–Si (3.27 to 3.38 Å), 8.3 Sr–Au (3.40 Å), 4.2 Au–Si (2.52 Å) and 4.2 Si–Si (2.53 Å) bonds per nm², for the two new faces together.", "The slab's two sides differ, so its energy and stress are their means, and any pair of numbers is in the order of the terminations.", "The slab is bare and stoichiometric. A learned potential (PET-OMat) chose its cut and starting positions, from which r²SCAN relaxed it, with its middle held. A reconstruction may have been missed, and no other thickness was tried.", "The values leave out spin–orbit coupling."], "values": {"mean_surface_energy_J_per_m2": 0.93, "work_function_eV": [2.65, 2.8], "mean_tensile_surface_stress_averaged_over_directions_N_per_m": 0.6, "outer_atoms_move_out_from_slab_middle_A": [{"Sr": -0.31}, {"Sr": -0.24}]}, "structure": {"cell": {"a": 4.42, "c": 9.936}, "sites": [["Sr", "2a", 0, 0, 0], ["Au", "2a", 0, 0, 0.3656], ["Si", "2a", 0, 0, 0.6195], ["Si", "4b", 0, 0.5, 0.2431]], "relaxed_in": "r²SCAN", "starting_structure": "a calculated one from the Materials Project", "slab": {"atoms": 40, "thickness_A": 16.2, "surface_cell": {"a": 5.87, "b": 8.57, "gamma": 107.2}}}, "ground_state": {"method": "r²SCAN", "program": "dft", "energy_above_hull_meV_per_atom": 77, "magnetic_order": "none"}, "notes_on_the_results": {"notes": ["Another cut of this face gives 1.0 J/m², as the mean of its two sides.", "Another cut of this face gives 0.93 J/m², as the mean of its two sides."]}, "run_times": {"this_property": ["The learned potential PET-OMat, first guess at the structure, which DFT may not use (5 atoms): 13 s on 4 vCPUs (AMD EPYC).", "The learned potential PET-OMat, screening and relaxations of candidate slabs, 3 runs (at most 112 atoms): from 42 s (1 face) to 2.1 min (12 faces) on 16 vCPUs (AMD EPYC), summing to 3.7 min.", "r²SCAN relaxation in a fixed cell, 6 runs (cell with vacuum): from 13 s (15 atoms, 81 k-points, 4 steps) to 2.9 min (40 atoms, 35 k-points, 9 steps) on 16 vCPUs (AMD EPYC), summing to 8.9 min.", "r²SCAN single point, 7 runs: from 30 s (20 atoms, 169 k-points, cell with vacuum) to 2.7 min (40 atoms, 70 k-points, cell with vacuum) on 16 vCPUs (AMD EPYC), summing to 9.0 min.", "r²SCAN single point, 4 runs: from 32 s (15 atoms, 169 k-points, cell with vacuum) to 68 s (5 atoms, 2,873 k-points) on 4 vCPUs (AMD EPYC), summing to 3.3 min.", "Together these used 6.0 vCPU-hours.", "These runs were for 6 cuts of its faces together."]}}